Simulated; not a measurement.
{"formula": "CeRhAs", "space_group": "Pnma", "property": "relaxed structure and ground state", "method": {"name": "r²SCAN", "program": "VASP 6.6.1", "in_general": "The crystal is relaxed with density functional theory in VASP, a plane-wave PAW code, using r²SCAN, a meta-GGA functional, with spin. DFT starts from a learned potential's guess (PET-MAD or PET-OMat) where that lies near the starting structure, and from the starting structure too where the guess goes far. A few collinear magnetic orders are tried wherever a moment survives, and the relaxation keeps the starting symmetry unless such an order lowers it. All this is at 0 K, for perfectly ordered crystals, without zero-point energy, spin–orbit coupling, a Hubbard U or long-range dispersion forces. VASP gives the energies, forces and stresses, and our own optimiser moves the atoms and the cell, with the stress corrected for the finite cutoff."}, "notes": ["r²SCAN leaves the 4f electron of trivalent Ce at the Fermi level, which can make an insulator a metal. A partly filled 4f shell has several states in r²SCAN, and a calculation can end in one that is up to 0.1 eV per atom above the lowest."], "structure": {"cell": {"a": 7.659, "b": 4.432, "c": 7.137}, "sites": [["Ce", "4c", -0.0098, 0.25, 0.2298], ["Rh", "4c", 0.256, 0.25, 0.5561], ["As", "4c", 0.2819, 0.25, 0.9048]], "relaxed_in": "r²SCAN", "starting_structure": "a measured one from the Crystallography Open Database", "before_relaxation": {"space_group": "Pnma", "cell": {"a": 7.535, "b": 4.308, "c": 7.365}, "sites": [["Ce", "4c", 0.0018, 0.25, 0.2278], ["Rh", "4c", 0.2212, 0.25, 0.5758], ["As", "4c", 0.2639, 0.25, 0.9125]]}}, "values": {"volume_Å3_per_atom": 20.19, "density_g_per_cm3": 8.72, "formation_energy_eV_per_atom": -1.259, "cohesive_energy_eV_per_atom": 5.35, "band_gap_eV": 0.07, "least_direct_gap_eV": 0.07, "magnetic_order": "none"}, "measured": ["Measured at an unlisted temperature: a = 7.535 Å, b = 4.308 Å and c = 7.365 Å (Journal of Alloys and Compounds 313, 5, 2000; COD 1521878). The relaxed volume is 1.3% larger. In the measured cell, the relaxed fractional coordinates put every atom within 0.30 Å of its measured place. One As atom's nearest Ce in the measured crystal lies at 3.05 Å, and in the relaxed one those two lie 3.22 Å apart. One Rh atom's 2 nearest Ce in the measured crystal lie at a mean of 3.06 Å, and in the relaxed one the same atoms lie at a mean of 2.90 Å. Either the calculation or the measurement may be at fault, since published coordinates are often much less sure than the cell."], "notes_on_the_results": {"notes": ["Relaxed CeRhAs: space group Pnma, 12 atoms in the primitive cell, 20.19 Å³ per atom, 8.72 g/cm³", "Neighbours: Ce has 6 Rh (1 at 2.72 and 5 at 3.09 to 3.29 Å), 6 As at 3.06 to 3.22 Å and 2 Ce at 3.84 Å. Rh has 3 As (2 at 2.48 and 1 at 2.50 Å) and 6 Ce (1 at 2.72 and 5 at 3.09 to 3.29 Å). As has 3 Rh (2 at 2.48 and 1 at 2.50 Å) and 6 Ce at 3.06 to 3.22 Å.", "DFT ends in this structure both from the starting structure and from a learned potential's guess.", "Formation energy: −1.259 eV per atom, from fcc Ce (space group Fm-3m), fcc Rh (space group Fm-3m) and black As (space group Cmce, not its usual form).", "Magnetism: no moments. No lower state came from starting with parallel spins. The first, coarse run had moments, which died in the relaxation.", "Band gap (r²SCAN): 0.07 eV, direct, at a point near k = (0.33, 0, 0). The valence bands are as high at the zone-boundary point k = (0.5, 0, 0), to within 0.01 eV. Here k is in the reciprocal axes of the conventional cell."]}, "run_times": {"this_calculation": ["VASP, r²SCAN single point, 4 runs (12 atoms, light settings): from 8.8 min (90 k-points) to 21 min (90 k-points, spin-polarised) on 4 vCPUs, summing to 49 min.", "VASP, r²SCAN single point (12 atoms, 180 k-points): 11 min on 16 vCPUs (AMD EPYC).", "The learned potential PET-OMat, finite-difference Hessian to precondition DFT's relaxation, 5 runs (12 atoms): 9 to 14 s each on 4 vCPUs (AMD EPYC), summing to 56 s.", "VASP, r²SCAN relaxation, 5 runs (12 atoms, spin-polarised): from 19 min (90 k-points, 3 steps) to 43 min (45 k-points, 9 steps) on 16 vCPUs, summing to 2.8 h.", "VASP, r²SCAN single point with band energies (12 atoms, 180 k-points, bands at 135 k-points): 17 min on 16 vCPUs (AMD EPYC).", "Together these used 56 vCPU-hours."]}}